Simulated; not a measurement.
{"formula": "Ba4Pd2Zn", "space_group": "Cm", "property": "plasma frequency and Fermi velocity", "method": {"name": "r²SCAN", "program": "The DFT code and BoltzTraP2 26.3.1", "known_error": "In our tests on 28 metals, its plasma frequencies missed the measured ones by 13% in the median and were mostly too high, most of all in the magnets Fe and FeSn, at 1.7 and 2.6 times the measured."}, "notes": ["BoltzTraP2 interpolated the bands from 889 irreducible k-points. The sums over the Fermi surface are at 300 K, without spin–orbit coupling. The plasma frequency is Drude's, unscreened. All electrons are taken to have one mean free path λ, which isn't calculated. Correlations that make electrons heavier are left out."], "structure": {"cell": {"a": 12.993, "b": 9.737, "c": 8.773, "beta": 108.69}, "sites": [["Ba", "2a", 0, 0, 0], ["Ba", "2a", 0.0071, 0, 0.5076], ["Ba", "2a", 0.484, 0, 0.9897], ["Ba", "2a", 0.4975, 0, 0.51], ["Ba", "4b", 0.2222, 0.2364, 0.8627], ["Ba", "4b", 0.2424, 0.2377, 0.369], ["Pd", "2a", 0.2735, 0, 0.1363], ["Pd", "2a", 0.2907, 0, 0.6448], ["Pd", "4b", 0.4241, 0.2684, 0.7122], ["Zn", "2a", 0.7816, 0, 0.1412], ["Zn", "2a", 0.8049, 0, 0.6554]], "relaxed_in": "r²SCAN", "starting_structure": "a calculated one from the Alexandria database"}, "values": {"plasma_frequency_eV": 1.92, "rms_fermi_velocity_1e5_m_per_s": 3.0, "resistivity_times_mean_free_path_1e-16_ohm_m2": 41.9, "lowest_plasma_frequency_eV": 1.72, "highest_plasma_frequency_eV": 2.15, "resistivity_times_mean_free_path_along_best_axis_1e-16_ohm_m2": 33.5, "resistivity_times_mean_free_path_along_worst_axis_1e-16_ohm_m2": 52.1}, "ground_state": {"method": "r²SCAN", "program": "dft", "energy_above_hull_meV_per_atom": 65, "magnetic_order": "none"}, "notes_on_the_results": {"notes": ["The plasma frequency is 2.15 eV normal to the bc plane, 1.89 along b and 1.72 along c, with a root mean square of 1.92. On their own k-mesh, these sums have 0.59 states per eV and atom at the Fermi level.", "The resistivity times λ is 33.5 × 10⁻¹⁶ Ω m² at 4° from the normal to the bc plane, 44.4 along b and 52.1 at 4° from c, with a harmonic mean of 41.9."]}, "run_times": {"this_property": ["r²SCAN single point with band energies, 7 runs (14 atoms, 105 k-points): from 34 s (bands at 46 k-points) to 94 s (bands at 320 k-points) on 16 vCPUs, summing to 8.5 min.", "BoltzTraP2, band interpolation and Boltzmann transport, 4 runs (14 atoms, 7 bands): from 4 s (46 irreducible k-points) to 7 s (889 irreducible k-points) on 4 vCPUs (AMD EPYC), summing to 19 s.", "Together these used 2.3 vCPU-hours."]}}